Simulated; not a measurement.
{"material": "amorphous SiO₂/largely crystalline HfO₂ with an oxide layer of 50% In and 50% Sn", "family": "dipole layers between amorphous silica and largely crystalline hafnia", "design": {"dopant": "Sn", "codopant": "In", "share": 50}, "added_cations_1e14_per_cm2": {"In": 3.63, "Sn": 3.63}, "method": "Learned potentials made this structure. NEP89 quenched the two films, and PET-MAD relaxed them, and then, with every mass set to 25 u, melted the middle of the stack at 5000 K, held it at 3200 K for 4.5 ps, cooled it to 1400 K in 9 ps and then to 100 K, and relaxed it. r²SCAN at 500 eV (PAW, Γ point, dipole correction) then relaxed it for up to 12 steps, towards 0.12 eV/Å. Atoms tagged 0 stayed where the potentials put them, and those tagged 2 moved as one body. The undoped stacks' and crystalline oxides' values were calculated beforehand in the DFT code, with the same PAW files. A threshold shift is the vacuum step of a blank, which is the same stack with a layer of HfO₂, less this stack's.", "check_against_measurements": "This method missed its check: for six elements, differences between mean shifts were 0.32 V off, where 0.25 was allowed and predicting no change gives 0.44. That supports a large change's direction, and not its size. The other quantities are unchecked. No measured shift was compared for In. No measured shift was compared for Sn.", "limits": "There is no silicon channel, gate metal or fixed charge, and the layer was put at the interface by hand. The potentials have no explicit long-range electrostatics. PET-MAD's energies favour large dipoles more than r²SCAN's do, so it probably exaggerates differences between layers. The slab's free faces can set its gap. The melt's height is fixed by an assumed volume for each oxide, which the added thickness mostly repeats.", "note": "This is one small glass. Its step scatters from glass to glass by 0.6 to 1.2 V, depending on the layer, so only the mean of many is a prediction. A state's shares are as the DFT code divides it among the atoms, and another division would give other shares.", "zero_of_the_shifts": "The blank only adds HfO₂ to HfO₂, which should shift nothing, yet its vacuum step lies 0.26 ± 0.05 V from that of the stack with no layer, for an unknown cause. So the zero of these shifts is unsure by about that much, and those from the blank were mostly more negative than the measured ones. This layer's mean shift is negative from the blank and positive from the stack with no layer, so the calculation doesn't show which way it moves a threshold.", "threshold_shift_of_all_cells_V": {"mean": -0.106, "standard_error": 0.069, "cells": 125, "mean_from_the_stack_with_no_layer": 0.149}, "r2SCAN": {"vacuum_step_hafnia_less_silica_eV": -1.119, "slab_gap_eV": 2.39, "highest_filled_state_shares": {"Si": 0.0, "O": 0.95, "Hf": 0.04, "Sn": 0.0, "In": 0.0}, "lowest_empty_state_shares": {"Si": 0.01, "O": 0.55, "Hf": 0.04, "Sn": 0.22, "In": 0.18}, "threshold_shift_V": -0.409, "largest_force_left_eV_per_angstrom": 0.109, "dopants": {"In": {"effective_coordination_number": 4.49, "oxygen_bond_angstrom": 2.115, "share_of_its_oxygens_on_Si": 0.31, "share_of_its_oxygens_on_Hf": 0.44}, "Sn": {"effective_coordination_number": 5.35, "oxygen_bond_angstrom": 2.064, "share_of_its_oxygens_on_Si": 0.21, "share_of_its_oxygens_on_Hf": 0.63}}, "Si_O_Si_bridges": 43, "oxygens_on_one_Si": 10, "O_O_bonds": 0}, "structure_from_the_learned_potentials": {"cell_angstrom": [10.5, 10.5, 29.0], "elements": "Si O O O O O O O O O Si O Si O O Si Si Si O O O O Si O O O O O Si O O Si O O O Si Si O O O O O O O O Si O Si O O Si Si Si O Si Si Si Si O O Si O O Si O O O Si O O Si O O O Hf Hf Hf O O Hf Hf O O O O Hf O O O Hf O O Hf O O O Hf O O Hf Hf Hf O Hf O O O O Hf O Hf O O O Hf Hf O O O O Hf O Hf O Hf O O O O Hf O O O O O O O Hf O O O O Hf Hf O Sn O In O O O In O Sn O O In Sn In O O Sn O O O O", "tags": "1011111110001011000010010010010011111100010010001011111110001100110001112112111111112222111212121212212112212222211121222121221212221121112112221111111111111111111111", "positions_angstrom": [[6.497, 4.401, 11.639], [1.604, 3.578, 8.554], [8.988, 1.606, 9.598], [10.285, 3.47, 10.66], [3.846, 8.179, 17.91], [8.122, 9.692, 9.732], [6.971, 0.278, 11.974], [5.607, 4.602, 10.289], [5.633, 9.23, 10.409], [5.848, 6.997, 8.916], [1.526, 3.075, 7.02], [8.261, 9.441, 5.289], [7.889, 0.969, 13.111], [1.726, 1.472, 6.955], [0.202, 8.862, 13.067], [1.242, 9.004, 11.854], [8.939, 3.014, 5.936], [4.393, 4.19, 6.962], [9.164, 0.213, 7.412], [5.529, 4.785, 5.904], [7.66, 3.357, 11.165], [5.599, 0.946, 6.118], [9.341, 0.075, 5.795], [3.061, 9.046, 9.827], [7.541, 5.536, 7.474], [2.897, 3.779, 6.357], [3.63, 1.712, 13.105], [0.413, 10.182, 5.533], [8.28, 0.438, 8.733], [1.946, 7.516, 11.845], [4.138, 5.215, 8.195], [7.196, 8.347, 5.922], [1.828, 4.961, 10.806], [7.774, 8.277, 11.799], [0.574, 9.234, 10.362], [9.016, 2.52, 10.926], [1.606, 8.72, 9.202], [5.708, 4.0, 12.975], [1.435, 9.415, 7.773], [3.192, 10.084, 5.885], [8.231, 4.339, 5.232], [9.147, 1.632, 12.312], [5.116, 2.912, 7.658], [6.744, 0.899, 8.448], [8.362, 6.726, 9.71], [7.1, 5.345, 5.914], [7.702, 2.66, 6.959], [7.386, 6.855, 8.418], [4.091, 0.808, 10.57], [7.171, 6.848, 5.234], [1.34, 3.546, 10.196], [4.886, 5.811, 9.493], [2.975, 1.172, 11.712], [7.172, 5.833, 11.953], [4.374, 9.957, 9.72], [8.316, 6.801, 11.355], [7.111, 9.495, 10.986], [1.708, 10.411, 6.516], [7.702, 8.119, 7.451], [9.097, 1.572, 5.144], [8.874, 3.942, 16.418], [10.293, 3.226, 16.24], [4.488, 10.1, 8.114], [6.295, 1.896, 7.256], [1.556, 7.092, 9.24], [8.51, 4.732, 15.024], [5.653, 8.899, 5.939], [4.717, 10.113, 6.505], [10.487, 3.394, 6.446], [2.08, 2.32, 10.971], [2.259, 6.497, 10.61], [3.862, 6.508, 10.489], [4.762, 5.997, 23.856], [1.224, 4.584, 18.082], [10.016, 9.487, 14.756], [6.201, 9.5, 22.329], [0.555, 1.435, 16.39], [6.648, 0.925, 18.157], [9.286, 0.302, 16.709], [7.911, 0.974, 19.788], [2.711, 7.789, 19.747], [3.731, 3.995, 17.67], [6.397, 2.496, 20.189], [6.543, 6.051, 20.287], [2.321, 5.999, 23.805], [0.951, 2.499, 22.324], [10.013, 9.498, 23.856], [5.086, 0.75, 22.038], [6.315, 7.484, 18.181], [5.151, 2.498, 18.375], [6.153, 4.318, 18.387], [10.335, 7.749, 22.041], [5.249, 9.577, 18.412], [5.087, 7.748, 22.043], [8.872, 4.876, 17.752], [10.337, 4.25, 22.04], [0.018, 9.355, 18.341], [2.321, 2.499, 23.797], [9.099, 7.679, 18.096], [8.867, 4.247, 23.433], [6.204, 2.498, 22.334], [7.708, 4.298, 19.708], [10.013, 5.998, 23.856], [7.701, 7.651, 19.75], [3.769, 9.522, 20.008], [5.086, 4.247, 22.042], [2.362, 0.746, 21.842], [8.267, 10.347, 14.245], [0.952, 6.0, 22.33], [2.321, 9.502, 23.803], [3.614, 4.246, 23.43], [7.572, 2.501, 23.812], [7.614, 4.244, 21.849], [0.67, 0.652, 14.668], [2.474, 4.166, 19.704], [10.391, 6.06, 18.647], [7.614, 0.754, 21.849], [1.328, 2.502, 20.204], [7.613, 7.748, 21.848], [4.762, 9.498, 23.853], [3.615, 0.747, 23.428], [1.232, 0.573, 18.106], [6.201, 5.997, 22.332], [4.039, 0.714, 18.157], [3.616, 7.747, 23.431], [7.571, 9.502, 23.803], [6.46, 9.416, 20.084], [2.364, 4.25, 21.844], [1.197, 9.476, 20.118], [8.866, 7.748, 23.432], [10.015, 2.497, 23.853], [10.335, 0.748, 22.038], [8.984, 9.779, 19.563], [9.016, 5.959, 20.064], [4.762, 2.496, 23.856], [3.723, 5.988, 19.442], [8.94, 7.693, 15.051], [2.561, 0.779, 19.71], [7.572, 6.0, 23.805], [7.662, 2.86, 16.54], [1.238, 5.936, 20.247], [2.364, 7.748, 21.847], [0.951, 9.499, 22.328], [8.867, 0.748, 23.432], [3.516, 9.85, 15.403], [4.909, 5.875, 17.753], [2.164, 10.317, 12.121], [9.853, 6.068, 14.055], [0.704, 8.984, 16.323], [5.256, 2.053, 15.986], [6.478, 9.506, 16.49], [6.43, 3.916, 14.871], [7.128, 1.919, 14.191], [2.171, 4.541, 16.299], [3.777, 2.558, 19.84], [0.951, 5.745, 15.286], [7.38, 7.516, 16.33], [3.67, 1.229, 15.006], [2.6, 8.172, 16.222], [3.372, 6.198, 16.293], [9.689, 6.372, 12.071], [7.285, 0.845, 16.081], [8.879, 2.622, 19.518], [6.114, 5.781, 16.048], [1.226, 7.628, 18.342], [2.32, 2.549, 15.804]]}, "structure_after_r2SCAN": {"cell_angstrom": [10.5, 10.5, 29.0], "elements": "Si O O O O O O O O O Si O Si O O Si Si Si O O O O Si O O O O O Si O O Si O O O Si Si O O O O O O O O Si O Si O O Si Si Si O Si Si Si Si O O Si O O Si O O O Si O O Si O O O Hf Hf Hf O O Hf Hf O O O O Hf O O O Hf O O Hf O O O Hf O O Hf Hf Hf O Hf O O O O Hf O Hf O O O Hf Hf O O O O Hf O Hf O Hf O O O O Hf O O O O O O O Hf O O O O Hf Hf O Sn O In O O O In O Sn O O In Sn In O O Sn O O O O", "tags": "1011111110001011000010010010010011111100010010001011111110001100110001112112111111112222111212121212212112212222211121222121221212221121112112221111111111111111111111", "positions_angstrom": [[6.525, 4.435, 11.573], [1.604, 3.578, 8.554], [8.998, 1.651, 9.52], [10.246, 3.579, 10.566], [4.116, 8.512, 17.636], [8.143, 9.713, 9.754], [6.963, 0.355, 11.919], [5.673, 4.614, 10.21], [5.625, 9.255, 10.419], [5.848, 6.997, 8.916], [1.526, 3.075, 7.02], [8.261, 9.441, 5.289], [7.917, 1.111, 12.982], [1.726, 1.472, 6.955], [0.303, 8.893, 13.031], [1.333, 9.026, 11.811], [8.939, 3.014, 5.936], [4.393, 4.19, 6.962], [9.164, 0.213, 7.412], [5.529, 4.785, 5.904], [7.644, 3.333, 11.147], [5.599, 0.946, 6.118], [9.341, 0.075, 5.795], [3.088, 9.016, 9.814], [7.541, 5.536, 7.474], [2.897, 3.779, 6.357], [3.703, 1.873, 12.925], [0.413, 10.182, 5.533], [8.28, 0.438, 8.733], [1.996, 7.522, 11.826], [4.138, 5.215, 8.195], [7.196, 8.347, 5.922], [1.853, 4.951, 10.82], [7.729, 8.299, 11.801], [0.622, 9.252, 10.347], [9.028, 2.574, 10.832], [1.632, 8.707, 9.184], [5.666, 4.125, 12.885], [1.435, 9.415, 7.773], [3.192, 10.084, 5.885], [8.231, 4.339, 5.232], [9.216, 1.656, 12.176], [5.116, 2.912, 7.658], [6.744, 0.899, 8.448], [8.386, 6.776, 9.672], [7.1, 5.345, 5.914], [7.702, 2.66, 6.959], [7.386, 6.855, 8.418], [4.067, 0.854, 10.47], [7.171, 6.848, 5.234], [1.318, 3.57, 10.172], [4.896, 5.811, 9.472], [2.98, 1.223, 11.632], [7.271, 5.828, 11.902], [4.375, 9.966, 9.705], [8.344, 6.865, 11.299], [7.1, 9.535, 10.984], [1.708, 10.411, 6.516], [7.702, 8.119, 7.451], [9.097, 1.572, 5.144], [8.998, 4.335, 16.173], [10.396, 3.587, 15.992], [4.488, 10.1, 8.114], [6.295, 1.896, 7.256], [1.578, 7.08, 9.234], [8.596, 5.076, 14.768], [5.653, 8.899, 5.939], [4.717, 10.113, 6.505], [10.487, 3.394, 6.446], [1.982, 2.295, 10.919], [2.281, 6.483, 10.603], [3.884, 6.475, 10.501], [4.963, 6.463, 23.548], [1.369, 4.994, 17.816], [10.143, 9.824, 14.59], [6.402, 9.966, 22.021], [0.707, 1.833, 16.067], [6.806, 1.341, 17.88], [9.435, 0.702, 16.512], [8.102, 1.458, 19.497], [2.901, 8.209, 19.466], [3.857, 4.435, 17.425], [6.582, 2.969, 19.873], [6.73, 6.515, 19.974], [2.521, 6.465, 23.496], [1.151, 2.966, 22.016], [10.214, 9.965, 23.547], [5.287, 1.216, 21.73], [6.563, 7.91, 17.858], [5.321, 2.966, 18.088], [6.304, 4.796, 18.065], [10.536, 8.216, 21.733], [5.406, 10.032, 18.147], [5.288, 8.214, 21.734], [9.025, 5.324, 17.462], [10.537, 4.716, 21.732], [0.201, 9.819, 18.119], [2.521, 2.966, 23.489], [9.378, 8.173, 17.926], [9.067, 4.714, 23.125], [6.404, 2.965, 22.026], [7.885, 4.768, 19.392], [10.214, 6.465, 23.547], [7.909, 8.109, 19.443], [3.932, 9.971, 19.674], [5.287, 4.714, 21.733], [2.563, 1.213, 21.534], [8.314, 10.53, 14.136], [1.152, 6.466, 22.021], [2.521, 9.969, 23.494], [3.815, 4.713, 23.122], [7.772, 2.968, 23.503], [7.815, 4.711, 21.54], [0.642, 1.037, 14.339], [2.648, 4.612, 19.41], [10.572, 6.516, 18.34], [7.815, 1.221, 21.541], [1.507, 2.955, 19.898], [7.814, 8.215, 21.54], [4.962, 9.964, 23.545], [3.815, 1.214, 23.119], [1.416, 1.038, 17.81], [6.401, 6.464, 22.023], [4.208, 1.176, 17.848], [3.816, 8.214, 23.123], [7.772, 9.969, 23.494], [6.639, 9.86, 19.78], [2.565, 4.717, 21.535], [1.383, 9.915, 19.834], [9.066, 8.215, 23.124], [10.215, 2.964, 23.545], [10.536, 1.215, 21.729], [9.177, 10.278, 19.326], [9.206, 6.389, 19.763], [4.962, 2.963, 23.548], [3.91, 6.413, 19.19], [9.07, 8.028, 14.954], [2.733, 1.254, 19.397], [7.772, 6.466, 23.496], [7.787, 3.255, 16.334], [1.425, 6.421, 19.936], [2.564, 8.215, 21.539], [1.152, 9.965, 22.02], [9.067, 1.215, 23.124], [3.594, 10.277, 15.252], [5.059, 6.357, 17.485], [2.263, 10.328, 12.093], [9.987, 6.462, 13.906], [0.878, 9.474, 16.102], [5.345, 2.605, 15.778], [6.515, 9.964, 16.191], [6.52, 4.279, 14.717], [7.224, 2.15, 14.024], [2.335, 4.946, 16.058], [3.957, 3.007, 19.553], [1.011, 6.13, 15.192], [7.295, 7.982, 15.876], [3.863, 1.635, 14.853], [2.729, 8.551, 16.032], [3.497, 6.602, 16.023], [9.774, 6.528, 11.918], [7.503, 1.22, 15.897], [9.066, 3.096, 19.221], [6.152, 6.216, 15.713], [1.482, 8.073, 18.011], [2.435, 2.958, 15.503]]}, "run_times": ["melt and quench of 2 cells with the learned potential PET-MAD, 64 runs (166 atoms): 2,500 to 6,075 s each on 4 vCPUs (AMD EPYC, Intel Xeon).", "r²SCAN relaxation, 127 runs (166 atoms): 131 to 1,155 s each on 16 vCPUs (AMD EPYC, Intel Xeon).", "HSE06 single point, 4 runs (166 atoms): 437 to 1,219 s each on 16 vCPUs (AMD EPYC, Intel Xeon)."]}